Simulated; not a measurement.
{"formula": "Mg14InAl", "space_group": "P4/mmm", "property": "relaxed structure and formation energy", "method": {"name": "r²SCAN", "program": "dft", "known_error": "On alloys and other crystals with few anions or none in our tests, it missed measured formation enthalpies by 0.05 eV per atom and volumes by 1.5% on average. Its competing phases and elements may have used any of our builds. Put on one zero, their energies agreed within 0.13 meV per atom in nine of ten, but about one magnetic run in fifty ended in another state."}, "notes": ["A learned potential took the relaxation's first steps, and DFT finished it. No distortion of lower symmetry was looked for, except any that an order of spins or orbitals brings, so the crystal may be unstable against one.", "The hull is built from a list of measured and predicted phases of these elements, in the same method. Most of those were relaxed by a learned potential and then loosely by DFT, which in a few left the potential's cell as it was.", "The states at the Fermi level are averaged over about 0.1 eV.", "A label such as Mg1 counts that element's sites, in the structure's order.", "The formation energy is relative to hcp Mg, tetragonal In and fcc Al."], "structure": {"cell": {"a": 6.293, "c": 8.925}, "sites": [["Mg", "1a", 0, 0, 0], ["Mg", "1c", 0.5, 0.5, 0], ["Mg", "2e", 0, 0.5, 0.5], ["Mg", "2f", 0, 0.5, 0], ["Mg", "8r", 0.2528, 0.2528, 0.2569], ["In", "1b", 0, 0, 0.5], ["Al", "1d", 0.5, 0.5, 0.5]], "relaxed_in": "r²SCAN", "before_relaxation": {"source": "a calculated one from the Alexandria database", "space_group": "P4/mmm", "cell": {"a": 6.349, "c": 8.952}, "sites": [["Mg", "1a", 0, 0, 0], ["Mg", "1c", 0.5, 0.5, 0], ["Mg", "2e", 0, 0.5, 0.5], ["Mg", "2f", 0, 0.5, 0], ["Mg", "8r", 0.2526, 0.2526, 0.2567], ["In", "1b", 0, 0, 0.5], ["Al", "1d", 0.5, 0.5, 0.5]]}}, "values": {"formation_energy_eV_per_atom": -0.013, "energy_above_hull_meV_per_atom": 18, "cohesive_energy_eV_per_atom": 1.88, "band_gap_eV": 0.0, "states_at_fermi_level_per_eV_per_atom": 0.4, "unenhanced_sommerfeld_coefficient_mJ_per_K2_per_mol_of_atoms": 0.94, "density_g_per_cm3": 2.27, "volume_Å3_per_atom": 22.09, "magnetic_order": "none", "dimensions_of_bonding": 3, "is_polar": false, "nearest_neighbours_Å": {"Mg–Al": 3.09, "Mg–Mg": 3.11, "Mg–In": 3.13}, "neighbours": {"Mg1, Mg2 and Mg4": "12 Mg at 3.15 to 3.21 Å [cuboctahedron]", "Mg3": "8 Mg at 3.11 Å, 2 In at 3.15 Å and 2 Al at 3.15 Å [cuboctahedron]", "Mg5": "1 Al at 3.09 Å, 10 Mg at 3.11 to 3.21 Å and 1 In at 3.13 Å [cuboctahedron]", "In": "12 Mg (8 at 3.13 and 4 at 3.15 Å) [cuboctahedron]", "Al": "12 Mg (8 at 3.09 and 4 at 3.15 Å) [cuboctahedron]"}, "lowest_mixture_of_other_formulas": [{"formula": "Mg", "share_of_atoms": 0.594}, {"formula": "Mg3In", "space_group": "Pm-3m", "share_of_atoms": 0.25, "formation_energy_eV_per_atom": -0.111, "structure_is_from": "the Materials Project"}, {"formula": "Mg3Al2", "space_group": "P4_132", "share_of_atoms": 0.156, "formation_energy_eV_per_atom": -0.018, "structure_is_from": "OQMD"}], "energy_above_that_mixture_meV_per_atom": 18}, "notes_on_the_results": {"notes": ["Another structure of this formula, one built by analogy in space group P-6m2, lies 3 meV per atom below the crystal, which counts as a tie, and has nearly the same volume.", "No moments survive from a start with parallel spins."]}, "run_times": {"relaxation_and_ground_state": ["The learned potential PET-MAD, first guess at the structure, which DFT may not use (16 atoms): 13 s on 4 vCPUs (AMD EPYC).", "r²SCAN single point, 3 runs (16 atoms): from 10 s (96 k-points, light settings) to 21 s (36 k-points, spin-polarised) on 4 vCPUs (AMD EPYC), summing to 51 s.", "r²SCAN relaxation, 2 runs (16 atoms): 8 s (108 k-points, 6 steps) and 20 s (640 k-points, 4 steps) on 16 vCPUs (AMD EPYC).", "r²SCAN single point with band energies (16 atoms, 150 k-points, bands at 72 k-points): 8 s on 16 vCPUs (AMD EPYC).", "Together these used 14 vCPU-minutes."]}}